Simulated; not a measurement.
{"formula": "CuCo2Fe3(PO4)6", "space_group": "P1", "property": "magnetic ground state among collinear orders", "method": {"name": "r²SCAN+U (U = 3 eV on Cu, 2.3 eV on Co and 2.5 eV on Fe)", "program": "dft", "known_error": "On oxides and halides with a U in our tests, it told rightly whether a magnet has a net moment or is an antiferromagnet in 158 of 184, missed measured ordered moments by 0.3 μB on average, and gave an order to 10 of 11 that really have none. Its competing phases and elements may have used any of our builds. Put on one zero, their energies agreed within 0.13 meV per atom in nine of ten, but about one magnetic run in fifty ended in another state."}, "notes": ["The moments are spins alone, and a site's is that within a sphere whose radius is about 0.4 of its atom's shortest bond.", "A label such as Co1 counts that element's sites, in the structure's order.", "The polarisation is averaged over about 0.1 eV.", "With a U, an order of the d orbitals can distort a crystal far more than it really does."], "caution": "Some of these results are doubtful; see the notes after them.", "values": {"magnetic_order": "ferrimagnetic", "kind_of_order_is_decided_in_this_method": false, "net_moment_μB_per_formula_unit": 5.0, "magnetisation_T": 0.14, "site_moments_μB": {"Cu": -1.07, "Co1": -2.94, "Co2": -3.0, "Fe1": 3.95, "Fe2": 3.94, "Fe3": 3.96, "O20": -0.14, "O5": -0.1, "O24": -0.12, "O10": -0.06, "O19": -0.05, "O15": -0.07, "O16": 0.06, "O8": 0.04, "O12": 0.06, "O7": -0.16, "O22": -0.17, "O3": -0.18, "O9": 0.08, "O13": 0.06, "O4": 0.08, "O1": 0.06, "O21": 0.07, "O17": 0.08, "O18": -0.04, "O23": -0.03, "O11": -0.03, "O6": -0.04}, "spin_polarisation_at_fermi_level_percent": 100, "whole_band_gap_of_the_insulating_spin_eV": 2.86, "list_of_orders": [{"order": "spins opposed in none of the Co1–Cu pairs at 2.90 Å, none of the Co1–Fe1 pairs at 2.95 Å and all of the Co2–Fe3 pairs at 2.96 Å", "energy_meV_per_magnetic_atom": -23}, {"order": "the ground state's order (spins opposed in none of the Co1–Cu pairs at 2.90 Å, all of the Co1–Fe1 pairs at 2.95 Å and all of the Co2–Fe3 pairs at 2.96 Å)", "energy_meV_per_magnetic_atom": -22}, {"order": "spins opposed in none of the Co1–Cu pairs at 2.90 Å, all of the Co1–Fe1 pairs at 2.95 Å and none of the Co2–Fe3 pairs at 2.96 Å", "energy_meV_per_magnetic_atom": -22}, {"order": "spins opposed in all of the Co1–Cu pairs at 2.90 Å, all of the Co1–Fe1 pairs at 2.95 Å and all of the Co2–Fe3 pairs at 2.96 Å", "energy_meV_per_magnetic_atom": -14.2}, {"order": "Co and Fe opposed to Cu (spins opposed in all of the Co1–Cu pairs at 2.90 Å, none of the Co1–Fe1 pairs at 2.95 Å and none of the Co2–Fe3 pairs at 2.96 Å)", "energy_meV_per_magnetic_atom": -6.7}, {"order": "Co opposed to Cu and Fe (spins opposed in all of the Co1–Cu pairs at 2.90 Å, all of the Co1–Fe1 pairs at 2.95 Å and all of the Co2–Fe3 pairs at 2.96 Å)", "energy_meV_per_magnetic_atom": -5.2}, {"order": "parallel spins", "energy_meV_per_magnetic_atom": 0}]}, "structure": {"cell": {"a": 8.293, "b": 8.322, "c": 8.325, "alpha": 61.79, "beta": 61.88, "gamma": 61.9}, "sites": [["Cu", "1a", 0, 0, 0], ["Co", "1a", 0.1437, 0.1418, 0.1418], ["Co", "1a", 0.6416, 0.6411, 0.6434], ["Fe", "1a", 0.2875, 0.2854, 0.288], ["Fe", "1a", 0.4964, 0.4955, 0.4975], ["Fe", "1a", 0.7883, 0.7873, 0.7878], ["P", "1a", 0.0944, 0.6898, 0.3911], ["P", "1a", 0.1896, 0.5991, 0.8939], ["P", "1a", 0.3909, 0.0923, 0.6908], ["P", "1a", 0.5998, 0.8909, 0.1905], ["P", "1a", 0.6888, 0.3895, 0.0931], ["P", "1a", 0.8928, 0.1899, 0.5995], ["O", "1a", 0.037, 0.6415, 0.8158], ["O", "1a", 0.0505, 0.1993, 0.3979], ["O", "1a", 0.0822, 0.8927, 0.236], ["O", "1a", 0.142, 0.5334, 0.3174], ["O", "1a", 0.1548, 0.7558, 0.9609], ["O", "1a", 0.1974, 0.3969, 0.0508], ["O", "1a", 0.2346, 0.0816, 0.8924], ["O", "1a", 0.249, 0.6506, 0.4659], ["O", "1a", 0.3189, 0.1341, 0.5346], ["O", "1a", 0.3954, 0.5766, 0.7408], ["O", "1a", 0.3966, 0.0454, 0.2007], ["O", "1a", 0.4634, 0.2493, 0.6484], ["O", "1a", 0.5356, 0.3141, 0.1323], ["O", "1a", 0.5482, 0.8911, 0.7053], ["O", "1a", 0.5804, 0.7363, 0.395], ["O", "1a", 0.6416, 0.4627, 0.2507], ["O", "1a", 0.6481, 0.8133, 0.0365], ["O", "1a", 0.7029, 0.5466, 0.8916], ["O", "1a", 0.7374, 0.3937, 0.5775], ["O", "1a", 0.7551, 0.9599, 0.159], ["O", "1a", 0.8177, 0.0348, 0.6434], ["O", "1a", 0.8923, 0.2358, 0.0822], ["O", "1a", 0.8917, 0.703, 0.5462], ["O", "1a", 0.9582, 0.1586, 0.7565]], "relaxed_in": "r²SCAN+U (U = 3 eV on Cu, 2.3 eV on Co and 2.5 eV on Fe)", "starting_structure": "a calculated one from the Materials Project"}, "ground_state": {"method": "r²SCAN+U", "program": "dft", "energy_above_hull_meV_per_atom": 95}, "notes_on_the_results": {"notes": ["By their coarse meshes of k-points, the list's energies can be several meV off.", "The crystal's structure is within 0.1 Å of space group R3.", "The crystal's relaxation began in space group R3 with 36 atoms in the primitive cell, and didn't keep that symmetry.", "Spins are parallel out to 2.86 Å, and opposed in all of the Co1–Fe1 pairs at 2.90 Å and in all of the Co2–Fe2 pairs at 2.92 Å.", "This is the lowest state found from 51 collinear starts. The list's distances and energies, per Cu or Co or Fe atom, are from rougher runs with fewer k-points, on the structure relaxed from parallel spins. With the two compared states relaxed and with the full k-points, this state lies 34 meV per Cu or Co or Fe atom below parallel spins. The order that is lowest in the list ends 3.0 meV per Cu or Co or Fe atom above this one. The list leaves out further states, from −11.6 up.", "The electrons with a U may settle in several states, and this is the lowest that a search found in this cell. The orbitals with a U have less symmetry than the starting structure, and the atoms were free to follow. A run that starts from free atoms' orbitals, with high parallel spins, ends instead in an insulator. That lies 13 meV per atom above the lowest state that a search of the orbitals finds, with both on a starting guess that a learned potential had relaxed and DFT hadn't.", "It is a half-metal, with its gap in the minority spin.", "The crystal comes out as a metal with its U, which suits insulators: a U favours moments, and an order of charges or orbitals that would open a gap can be missed."]}}